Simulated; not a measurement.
{"formula": "Au2S", "space_group": "P4/nmm", "property": "relaxed structure and formation energy", "method": {"name": "r²SCAN+rVV10", "program": "our DFT code", "known_error": "On layered crystals in our tests, it missed measured formation enthalpies by 0.08 eV per atom and volumes by 1.9% on average. Its competing phases and elements may have used any of our builds. Put on one zero, their energies agreed within 0.13 meV per atom in nine of ten, but about one magnetic run in fifty ended in another state."}, "notes": ["A learned potential took the relaxation's first steps, and DFT finished it. No distortion of lower symmetry was looked for, except any that an order of spins or orbitals brings, so the crystal may be unstable against one.", "The values with spin–orbit coupling rest on a further run, with no atom moved. All the others leave it out. In our tests on six compounds, our DFT code and VASP differed by 0.01 eV per atom on average in the coupling's effect on the formation energy.", "The hull is built from a list of measured and predicted phases of these elements, in the same method. Most of those were relaxed by a learned potential and then loosely by DFT, which in a few left the potential's cell as it was.", "In our tests the cohesive energies of 22 transition metals missed by 0.4 eV per atom on average, and a compound carries its elements' errors in proportion.", "The formation energy is relative to fcc Au and orthorhombic S₈."], "caution": "Some of these results are doubtful; see the notes after them.", "values": {"formation_energy_eV_per_atom": 0.065, "energy_above_hull_meV_per_atom": 124, "cohesive_energy_eV_per_atom": 3.5, "band_gap_eV": 0.0, "states_at_fermi_level_per_eV_per_atom": 0.006, "unenhanced_sommerfeld_coefficient_mJ_per_K2_per_mol_of_atoms": 0.013, "density_g_per_cm3": 10.49, "volume_Å3_per_atom": 22.48, "magnetic_order": "none", "formation_energy_with_spin_orbit_eV_per_atom": 0.086, "band_gap_with_spin_orbit_eV": 0.0, "states_at_fermi_level_with_spin_orbit_per_eV_per_atom": 0.006, "dimensions_of_bonding": 2, "is_polar": false, "nearest_neighbours_Å": {"Au–S": 2.39}, "neighbours": {"Au": "2 S at 2.39 Å (180° apart) and 4 Au at 2.87 Å", "S": "4 Au at 2.39 Å"}, "lowest_mixture_of_other_formulas": [{"formula": "AuS", "space_group": "C2/m", "share_of_atoms": 0.667, "formation_energy_eV_per_atom": -0.089, "structure_is_from": "our own calculations"}, {"formula": "Au", "share_of_atoms": 0.333}], "energy_above_that_mixture_meV_per_atom": 124}, "measured": ["Measured on Au2S (cubic, Pn-3m): density 11 g/cm³ (298 K).", "Measured on Au2S (Pn-3m): volume 21.09 Å³/atom (diffraction)."], "structure": {"origin_choice": 2, "cell": {"a": 5.739, "c": 4.095}, "sites": [["Au", "4d", 0, 0, 0], ["S", "2c", 0.25, 0.25, 0.3104]], "relaxed_in": "r²SCAN+rVV10", "before_relaxation": {"source": "a guess, made by putting other elements into another crystal's structure, and relaxing or resizing it with learned potentials", "space_group": "P2_1/m", "cell": {"a": 4.903, "b": 5.735, "c": 5.751, "beta": 98.76}, "sites": [["Au", "2a", 0, 0, 0], ["Au", "2c", 0, 0, 0.5], ["S", "2e", 0.2627, 0.25, 0.2842]]}}, "notes_on_the_results": {"notes": ["The states at the Fermi level are averaged over about 0.1 eV. The mesh of k-points doesn't resolve so few, so they and the Sommerfeld coefficient are only rough.", "The crystal's relaxation moved far from the starting structure.", "The crystal's relaxation began in space group P2_1/m with 6 atoms in the primitive cell, and ended within 0.03 Å of the higher symmetry of space group P4/nmm.", "The strongest bonds, judged by their lengths, form layers, and the shortest contact between those is Au–S at 3.48 Å.", "Another structure of this formula, a measured one (COD 1510461) in space group Pn-3m, lies 97 meV per atom below the crystal. That structure has a formation energy of −0.033 eV per atom and 24.1 Å³ per atom, and is listed with 6 atoms in its primitive cell. On its own mesh of k-points, that structure's gap is 2.3 eV in r²SCAN+rVV10.", "No lower state came from starting with parallel spins.", "Any gap is under 0.05 eV, as the valence and conduction bands touch or nearly do.", "With spin–orbit coupling it has no gap, as the valence and conduction bands overlap by at least 0.39 eV. Without it there is none, as they touch.", "Its bands, in r²SCAN+rVV10, touch or overlap only slightly, and that functional can close a real gap."]}, "run_times": {"relaxation_and_ground_state": ["The learned potential PET-MAD, first guess at the structure, which DFT may not use (6 atoms): 13 s on 4 vCPUs (AMD EPYC).", "Our DFT code, r²SCAN+rVV10 single point, 4 runs (6 atoms): from 11 s (60 k-points, spin-polarised) to 28 s (216 k-points, spin-polarised, light settings) on 4 vCPUs (Intel Xeon), summing to 81 s.", "Our DFT code, r²SCAN+rVV10 relaxation, 3 runs (6 atoms): from 12 s (120 k-points, 9 steps) to 17 s (648 k-points, 5 steps) on 16 vCPUs, summing to 43 s.", "Our DFT code, r²SCAN+rVV10 single point with band energies, 2 runs (6 atoms, 320 k-points): 15 s (bands at 426 k-points) and 17 s (bands at 1,557 k-points) on 16 vCPUs.", "Our DFT code, r²SCAN+rVV10 single point with band energies, 2 runs (6 atoms, 320 k-points): 26 s (bands at 20 k-points) and 31 s (bands at 10 k-points) on 4 vCPUs (Intel Xeon).", "Our DFT code, r²SCAN+rVV10 single point with density of states (6 atoms, 128 k-points, 1,024-point k-mesh for the density of states): 11 s on 16 vCPUs (Intel Xeon).", "Our DFT code, r²SCAN+rVV10+SOC single point with density of states (6 atoms, 128 k-points, 1,024-point k-mesh for the density of states): 46 s on 16 vCPUs (Intel Xeon).", "Our DFT code, r²SCAN+rVV10+SOC single point with band energies (6 atoms, 128 k-points, bands at 13 k-points): 17 s on 16 vCPUs (Intel Xeon).", "Together these used 50 vCPU-minutes."]}}